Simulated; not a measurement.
{"formula": "YbNiIr", "space_group": "Imma", "property": "magnetic ground state among collinear orders", "method": {"name": "r²SCAN", "program": "dft", "known_error": "On compounds of Ce, Yb and the actinides in our tests, it told rightly whether a magnet has a net moment or is an antiferromagnet in 29 of 41, and gave moments to 30 of 43 that have no magnetic order. Its competing phases and elements may have used any of our builds. Put on one zero, their energies agreed within 0.13 meV per atom in nine of ten, but about one magnetic run in fifty ended in another state."}, "notes": ["The moments are spins alone, and a site's is that within a sphere whose radius is about 0.4 of its atom's shortest bond.", "The values with spin–orbit coupling rest on a further run, with no atom moved and the spins started along c. All the others leave it out.", "r²SCAN binds trivalent Yb too weakly, by about 0.6 eV for each Yb atom beyond its usual error, and divalent YbCl₂ by 0.4, in our tests against measurement. It also puts Yb's filled 4f levels too high, which narrows the gap of a compound of divalent Yb or closes it."], "caution": "Some of these results are doubtful; see the notes after them.", "values": {"magnetic_order": "ferromagnetic", "kind_of_order_is_decided_in_this_method": false, "net_moment_μB_per_formula_unit": 0.41, "magnetisation_T": 0.099, "site_moments_μB": {"Yb": 0.34, "Ni": 0.05, "Ir": 0.05}, "spin_polarisation_at_fermi_level_percent": -62, "with_spin_orbit": {"sizes_of_spin_moments_μB": {"Yb": 0.19}, "net_spin_moment_μB_per_formula_unit": 0.22}, "without_it_on_the_same_k_points": {"sizes_of_spin_moments_μB": {"Yb": 0.34}, "net_spin_moment_μB_per_formula_unit": 0.45}, "list_of_orders": [{"order": "parallel spins", "energy_meV_per_magnetic_atom": 0}, {"order": "spins opposed in all of the Yb–Yb pairs at 3.10 Å and none at 3.20 Å", "energy_meV_per_magnetic_atom": 0.2}, {"order": "spins opposed in all of the Yb–Yb pairs at 3.10 Å and half at 3.20 Å", "energy_meV_per_magnetic_atom": 0.8}, {"order": "spins opposed in half of the Yb–Yb pairs at 3.10 Å and all at 3.20 Å", "energy_meV_per_magnetic_atom": 1.2}]}, "structure": {"cell": {"a": 5.025, "b": 5.286, "c": 7.254}, "sites": [["Yb", "4e", 0, 0.25, 0.6244], ["Ni", "4c", 0.25, 0.25, 0.25], ["Ir", "4a", 0, 0, 0]], "relaxed_in": "r²SCAN", "starting_structure": "a guess, made by putting other elements into another crystal's structure, and relaxing or resizing it with learned potentials"}, "ground_state": {"method": "r²SCAN", "program": "dft", "energy_above_hull_meV_per_atom": 0}, "notes_on_the_results": {"notes": ["By their coarse meshes of k-points, the list's energies can be several meV off.", "The polarisation is averaged over about 0.1 eV, and is negative since it favours the minority spin.", "The magnetic order is undecided, since the lowest states are too close to rank with confidence. One of them has opposed spins and no net moment, and the values are for another. DFT often gives a metal weak moments that the real one lacks, so this one's may not be real.", "This is the lowest state found from ten collinear starts. The list's distances and energies, per Yb, are from rougher runs with fewer k-points, on the structure relaxed from parallel spins. With the full k-points, and relaxed only where that promised a gain, the best other state lies 0.2 meV per Yb higher. The list leaves out further states, from +1.4 up.", "Spin–orbit coupling takes the ground state's density of states at the Fermi level from 1.81 to 2.83 per eV per atom. So large a change may come from a sharp peak, and is then unreliable."]}}